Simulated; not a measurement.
{"molecule": "InOBr", "what": "The cross section and rate for the ionisation of bromooxoindium by electrons, with its polarisability, in the gas", "formula": "BrInO", "about": "Each species is calculated as one molecule in vacuum, in its lowest form found. Molecules are chosen to fill series, and some have never been made.", "series": ["The ions of MOBr, in the gas", "The ions of In(O)X, in the gas"], "method": {"structure": "The lowest form found of the neutral, a singlet, from starts that the learned potential OrbMol-v2 proposed. It was relaxed in ωB97X-D3(BJ), in PySCF.", "cross_section": "The binary-encounter-Bethe (BEB) model of Kim and Rudd (Phys. Rev. A 50, 3954), a formula with no fitted constant, on the binding and kinetic energies of Hartree–Fock orbitals from PySCF 2.15.1. Those are in def2-TZVP. The level with the largest share (97%) of the orbital that ωB97X-D3(BJ)'s ion lacks is moved to ωB97M-V's vertical ionisation energy, as is any that lies above that, and the others keep Hartree–Fock's energies, which are often too deep. The rates depend strongly on those levels, so they're rougher than the peak. It's the total over all the ions that a collision gives, but leaves out excitation followed by autoionisation. Orbitals of like energies are listed together. Atoms beyond Ne have that basis uncontracted, and SBKJC core potentials, after Huo and Kim (Chem. Phys. Lett. 319, 576). Ionisation from those cores is left out.", "on_G₀W₀'s_levels": "The same sum, on ωB97X-D3(BJ)'s orbitals in that basis, with their binding energies from PySCF's G₀W₀ (density-fitted, by analytic continuation), and with no level moved. Each estimates a band of the photoelectron spectrum, without spin–orbit coupling, though beyond about 20 eV a real band often breaks up into satellites. Levels that DFT puts deeper than 40 eV only keep DFT's energies, and are marked so. A level's make-up is Löwdin's, in the free atoms' orbitals.", "dipole_and_polarisability": "ωB97M-V without its VV10 term, in PySCF, with all electrons in x2c-TZVPPall and diffuse functions. The polarisability is the electronic part alone, from the dipole in small static fields."}, "checks_against_measurements": ["On 13 measured peak cross sections of main-group molecules (etchants, CO2 and halides of Si, Ga, Ge and Sn), BEB on Hartree–Fock's levels is off by a mean of 1.54 Å² (20.6%), and it misses the limits that were set beforehand (20% in values, 50% in their differences, and 85% of those with the right sign). Its mean signed error is -9.8%, and its largest is 3.71 Å². Its differences between related molecules are 38% off, and 10 of the 11 that are clearly not zero have the right sign. On those 13, BEB on G₀W₀'s levels is off by 22.7%, and misses the limits too. On 7 more (alcohols, oxides of nitrogen and C2H2), which are too few to judge, the two are off by 12.5% and 20.6%, or 16.1% and 19.5% with a rough value for SiMe4.", "The rates, and the cross sections away from the peak, aren't checked.", "On 240 measured photoelectron bands up to 20 eV, of 50 small closed-shell molecules with no metal (matched in order), G₀W₀ is off by a mean of 0.24 eV (1.6%) and at most 1.0 eV, which passes the limit of 3% that was set beforehand. On 58 measured first bands of closed shells, many with heavy atoms, G₀W₀ is off by a mean of 0.15 eV (1.3%) and at most 0.5 eV, which passes the limit of 3% that was set beforehand. Radicals' aren't checked.", "On 16 measured polarisabilities (of hydrides, halides, three metallocenes and OsO4), ωB97M-V is off by a mean of 0.31 Å³ (3.6%), which passes the limit of 6% that was set beforehand, as do its trends. It had no case like this one, so this counts as unchecked."], "vertical_ionisation_energy_eV": {"ωB97M-V": 9.37, "PBE0-D3(BJ)": 9.33, "r²SCAN-D4": 9.45, "B2GP-PLYP-D3(BJ)": 9.67, "CCSD(T)": 9.67}, "Hartree–Fock_orbitals_[binding_eV,kinetic_eV,electrons]": [[11.2, 55.5, 4, "moved to the ionisation energy"], [11.5, 47.3, 2], [12.6, 19.3, 4], [14.7, 22.2, 2], [27.3, 86.1, 2], [29.3, 41.9, 2], [29.4, 122.7, 8], [33.0, 82.7, 2], [98.9, 89.6, 6], [146.1, 59.7, 2], [557.9, 794.8, 2]], "BEB_cross_section_Å²": {"10 eV": 0.133, "12 eV": 0.613, "15 eV": 1.94, "20 eV": 4.16, "30 eV": 6.76, "50 eV": 9.05, "70 eV": 9.57, "100 eV": 9.37, "200 eV": 7.64, "500 eV": 4.65, "1000 eV": 2.88}, "its_peak": {"eV": 75, "Å²": 9.59}, "BEB_rate_coefficient_for_Maxwellian_electrons_m³_per_s": {"kT = 2 eV": {"value": 3.4e-16, "with_the_methods'_highest_and_lowest_ionisation_energies": [3e-16, 3.5e-16]}, "kT = 3 eV": {"value": 2.5e-15, "with_the_methods'_highest_and_lowest_ionisation_energies": [2.3e-15, 2.6e-15]}, "kT = 5 eV": {"value": 1.5e-14, "with_the_methods'_highest_and_lowest_ionisation_energies": [1.4e-14, 1.5e-14]}, "kT = 10 eV": {"value": 7.2e-14, "with_the_methods'_highest_and_lowest_ionisation_energies": [6.9e-14, 7.2e-14]}}, "on_G₀W₀'s_levels": {"G₀W₀_levels_[binding_eV,kinetic_eV,electrons,make-up]": [[9.8, 56.7, 4, "86% O 2p"], [11.2, 49.4, 2, "62% O 2p, 21% Br 4p"], [12.0, 18.9, 4, "91% Br 4p"], [14.2, 23.6, 2, "57% Br 4p, 29% In 5s"], [23.6, 101.9, 2, "58% In 4d, 23% O 2s"], [25.1, 26.1, 2, "72% Br 4s"], [26.1, 121.3, 8, "100% In 4d"], [28.1, 82.5, 2, "50% O 2s, 36% In 4d"], [86.6, 89.8, 6, "100% In 4p", "DFT's"], [129.7, 60.5, 2, "99% In 4s", "DFT's"], [521.8, 794.0, 2, "100% O 1s", "DFT's"]], "BEB_cross_section_Å²": {"10 eV": 0.0459, "12 eV": 0.51, "15 eV": 2.03, "20 eV": 4.29, "30 eV": 7.11, "50 eV": 9.57, "70 eV": 10.1, "100 eV": 9.9, "200 eV": 8.08, "500 eV": 4.92, "1000 eV": 3.04}, "its_peak": {"eV": 75, "Å²": 10.1}, "BEB_rate_coefficient_for_Maxwellian_electrons_m³_per_s": {"kT = 2 eV": 3.2e-16, "kT = 3 eV": 2.5e-15, "kT = 5 eV": 1.5e-14, "kT = 10 eV": 7.5e-14}, "agreement": "Its first level, at 9.75 eV, is 4% above ωB97M-V's vertical ionisation energy without its spin–orbit shift. Its peak is 6% above that on Hartree–Fock's levels, and its rate at kT = 3 eV is 1% below theirs."}, "in_ωB97M-V": {"dipole_moment_D": 3.83, "mean_polarisability_Å³": 9.1}, "atoms_in_ωB97X-D3(BJ)_Å": "In 0.000 0.000 0.000; O 1.704 -0.159 0.625; Br -2.228 0.207 -0.820", "run_times": ["ωB97X-D3(BJ) relaxations of a neutral species, with its vibrations, and its single points in four functionals and with spin–orbit coupling, and its ions at that structure, its Hartree–Fock orbitals and its dipole in small fields, in PySCF (3 atoms): 396 s on 4 vCPUs (Intel Xeon).", "ωB97X-D3(BJ) single points of a neutral and its cation, with the neutral's Hartree–Fock orbitals and G0W0 levels, in PySCF (3 atoms): 24 s on 4 vCPUs (AMD EPYC)."]}